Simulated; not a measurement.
{"formula": "YAl3Cl12", "space_group": "P3_112", "property": "effective masses", "method": {"name": "r²SCAN+rVV10 without spin–orbit coupling or phonons, as the bare bands' conductivity masses, averaged over each edge's carriers at 300 K", "program": "The DFT code and BoltzTraP2 26.3.1"}, "notes": ["A carrier's mass is the harmonic mean over directions.", "The distance to the next band is the least at one k-point, among the states within 0.1 eV of the edge.", "A density-of-states mass gives the effective density of states at 300 K, and can lie under the conductivity mass where a band isn't parabolic.", "Values are capped at 50 mₑ. A heavier mass is only rough, and the interpolation's noise can make it far too light.", "The remaining notes are on the crystal's structure and ground state.", "The gap of a halide in r²SCAN+rVV10 is typically 25 to 35% too narrow, by our tests."], "caution": "Some of these results are doubtful; see the notes after them.", "values": {"electron_mass_mₑ": "over 50", "electron_masses_by_direction_mₑ": {"in the ab plane": "over 50", "along c": 44}, "electron_density_of_states_mass_mₑ": 14, "effective_density_of_conduction_states_at_300_K_per_cm3": 1.3e+21, "conduction_bottom_at": "Γ", "distance_to_the_next_conduction_band_eV": 0.0, "hole_mass_mₑ": 42, "hole_masses_by_direction_mₑ": {"in the ab plane": 32, "along c": "over 50"}, "hole_density_of_states_mass_mₑ": 14, "effective_density_of_valence_states_at_300_K_per_cm3": 1.3e+21, "valence_top_at": "Γ", "distance_to_the_next_valence_band_eV": 0.0}, "structure": {"cell": {"a": 10.339, "c": 15.325}, "sites": [["Y", "3a", 0.1692, 0.8308, "1/3"], ["Al", "3b", 0.9284, 0.0716, "5/6"], ["Al", "6c", 0.0301, 0.4428, 0.2654], ["Cl", "6c", 0.0094, 0.1754, 0.5144], ["Cl", "6c", 0.0206, 0.4781, 0.6088], ["Cl", "6c", 0.1581, 0.3391, 0.2845], ["Cl", "6c", 0.1613, 0.5035, 0.8042], ["Cl", "6c", 0.2799, 0.13, 0.3851], ["Cl", "6c", 0.5007, 0.1812, 0.8755]], "relaxed_in": "r²SCAN+rVV10", "starting_structure": "a calculated one from the Materials Project"}, "ground_state": {"method": "r²SCAN+rVV10", "program": "dft", "energy_above_hull_meV_per_atom": 39, "magnetic_order": "none"}, "notes_on_the_results": {"notes": ["Electrons, whose edge lies at Γ: 180 mₑ in the ab plane and 44.3 along c, with a harmonic mean of 88. Their density-of-states mass, with all bands and valleys, is 13.7 mₑ. At the edge's own wavevector, the next band lies 0.05 eV higher. Among the states within 0.1 eV of the edge, that vertical distance falls to zero.", "Holes, whose edge lies at Γ: 32.1 mₑ in the ab plane and 120 along c, with a harmonic mean of 42.4. Their density-of-states mass, with all bands and valleys, is 14.3 mₑ. At the edge's own wavevector, the next band lies 0.03 eV lower. Among the states within 0.1 eV of the edge, that vertical distance falls to zero.", "A check of the slopes at some points suggests that the interpolation makes the electrons about 8% too heavy."], "on_the_method": {"known_error": "We have no test on bands as narrow as its electrons' and holes', whose masses depend strongly on the functional, and whose real carriers often hop as small polarons."}}, "run_times": {"this_property": ["r²SCAN+rVV10 single point with band energies, 4 runs (48 atoms, 12 k-points): from 16 s (bands at 9 k-points) to 5.2 min (bands at 320 k-points) on 16 vCPUs (AMD EPYC), summing to 11 min.", "BoltzTraP2, band interpolation and Boltzmann transport (48 atoms, 18 bands, 22 irreducible k-points): 3 s on 4 vCPUs (AMD EPYC).", "Together these used 3.0 vCPU-hours."]}}